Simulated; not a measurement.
{"formula": "K2SnGeBr6", "space_group": "R3", "property": "band gap", "method": {"name": "HSE06, without phonons or spin–orbit coupling, but for the values that name the coupling", "program": "dft", "known_error": "In our tests on 31 oxides and halides of Zn, Cd, Ga, In, Ge, Sn or Sb, HSE06's gap was nearly always narrower than the measured one, by 0.55 eV on average."}, "notes": ["The change that spin–orbit coupling makes to the gap is from HSE06 made self-consistent with it.", "If this is a halide perovskite, its gap with the coupling is far too narrow: in our tests by 0.5 eV with germanium, and in static cubic cells by 1.1 to 2.1 with tin and 1.5 with lead."], "structure": {"cell": {"a": 7.735, "c": 20.396}, "sites": [["K", "3a", 0, 0, 0], ["K", "3a", 0, 0, 0.5005], ["Sn", "3a", 0, 0, 0.7135], ["Ge", "3a", 0, 0, 0.2154], ["Br", "9b", 0.0019, 0.6001, 0.4508], ["Br", "9b", 0.0212, 0.4135, 0.9474]], "relaxed_in": "r²SCAN+rVV10", "starting_structure": "a calculated one from the Alexandria database"}, "values": {"band_gap_eV": 2.16, "gap_type": "direct", "valence_top_at": "Γ", "conduction_bottom_at": "Γ", "least_direct_gap_eV": 2.16, "band_gap_with_spin_orbit_eV": 1.95, "least_direct_gap_with_spin_orbit_eV": 1.95}, "ground_state": {"method": "r²SCAN+rVV10", "program": "dft", "energy_above_hull_meV_per_atom": 42, "band_gap_eV": 1.79, "band_gap_with_spin_orbit_eV": 1.61, "magnetic_order": "none"}, "run_times": {"this_property": ["HSE06 single point with band energies (10 atoms, 3×3×3 k-mesh, bands at 1 k-point): 12 s on 16 vCPUs (Intel Xeon).", "HSE06 single point (10 atoms, 16 k-points): 9 s on 16 vCPUs (Intel Xeon).", "HSE06+SOC single point (10 atoms, 16 k-points): 66 s on 16 vCPUs (Intel Xeon).", "Together these used 23 vCPU-minutes."]}}